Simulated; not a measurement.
{"formula": "Na3Ba2YbBiSb2", "space_group": "Amm2", "property": "band gap", "method": {"name": "HSE06, without phonons or spin–orbit coupling, but for the values that name the coupling", "program": "dft", "known_error": "In our tests on two compounds of divalent ytterbium, HSE06's gap without spin–orbit coupling was 0.3 and 0.85 eV narrower than the measured one."}, "notes": ["The change that spin–orbit coupling makes to the gap is from HSE06 made self-consistent with it.", "HSE06 puts ytterbium's filled 4f levels too high, so a gap that starts from them is too narrow, and far too narrow with the coupling.", "The remaining notes are on the crystal's structure and ground state.", "r²SCAN binds trivalent Yb too weakly, by about 0.6 eV for each Yb atom beyond its usual error, and divalent YbCl₂ by 0.4, in our tests against measurement.", "r²SCAN puts ytterbium's filled 4f states too high, so the real gap may be much wider than r²SCAN's."], "caution": "Some of these results are doubtful; see the notes after them.", "values": {"band_gap_eV": 1.24, "gap_type": "direct", "valence_top_at": "Γ", "conduction_bottom_at": "Γ", "least_direct_gap_eV": 1.24, "band_gap_with_spin_orbit_eV": 0.92, "least_direct_gap_with_spin_orbit_eV": 0.92}, "structure": {"cell": {"a": 4.939, "b": 14.088, "c": 8.467}, "sites": [["Na", "2a", 0, 0, 0], ["Na", "4d", 0, 0.1214, 0.3647], ["Ba", "4e", 0.5, 0.2125, 0.0228], ["Yb", "2b", 0.5, 0, 0.6516], ["Bi", "2b", 0.5, 0, 0.2589], ["Sb", "4d", 0, 0.1551, 0.7338]], "relaxed_in": "r²SCAN+rVV10", "starting_structure": "a calculated one from the Open Quantum Materials Database"}, "ground_state": {"method": "r²SCAN+rVV10", "program": "dft", "energy_above_hull_meV_per_atom": 29, "band_gap_eV": 0.08, "band_gap_with_spin_orbit_eV": 0.0, "magnetic_order": "none"}, "notes_on_the_results": {"notes": ["In so narrow a gap the coupling may have inverted the bands, which this calculation doesn't check.", "The remaining notes are on the crystal's structure and ground state.", "Spin–orbit coupling takes the ground state's density of states at the Fermi level from 0.00 to 0.38 per eV per atom."]}, "run_times": {"this_property": ["HSE06 single point with band energies, 3 runs (9 atoms): from 84 s (12 k-points, bands at 7 k-points) to 3.8 min (36 k-points, bands at 8 k-points) on 16 vCPUs, summing to 7.8 min.", "HSE06+SOC single point with band energies, 2 runs (9 atoms, 36 k-points): 9.0 min (bands at 5 k-points) and 12 min (bands at 1 k-point) on 32 vCPUs (Intel Xeon).", "Together these used 13 vCPU-hours."]}}